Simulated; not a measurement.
{"formula": "LaPt3Au2", "space_group": "P6/mmm", "property": "plasma frequency and Fermi velocity", "method": {"name": "r²SCAN", "program": "The DFT code and BoltzTraP2 26.3.1", "known_error": "In our tests on 28 metals, its plasma frequencies missed the measured ones by 13% in the median and were mostly too high, most of all in the magnets Fe and FeSn, at 1.7 and 2.6 times the measured."}, "notes": ["BoltzTraP2 interpolated the bands from 363 irreducible k-points. The sums over the Fermi surface are at 300 K, without spin–orbit coupling. The plasma frequency is Drude's, unscreened. All electrons are taken to have one mean free path λ, which isn't calculated. Correlations that make electrons heavier are left out."], "structure": {"cell": {"a": 5.5, "c": 4.478}, "sites": [["La", "1a", 0, 0, 0], ["Pt", "3g", 0.5, 0, 0.5], ["Au", "2c", "1/3", "2/3", 0]], "relaxed_in": "r²SCAN", "starting_structure": "a calculated one from the Alexandria database"}, "values": {"plasma_frequency_eV": 4.18, "rms_fermi_velocity_1e5_m_per_s": 5.36, "resistivity_times_mean_free_path_1e-16_ohm_m2": 16.6, "lowest_plasma_frequency_eV": 3.71, "highest_plasma_frequency_eV": 4.99, "resistivity_times_mean_free_path_along_best_axis_1e-16_ohm_m2": 12.9, "resistivity_times_mean_free_path_along_worst_axis_1e-16_ohm_m2": 19.3}, "ground_state": {"method": "r²SCAN", "program": "dft", "energy_above_hull_meV_per_atom": 47, "magnetic_order": "none"}, "notes_on_the_results": {"notes": ["The plasma frequency is 3.71 eV in the ab plane and 4.99 along c, with a root mean square of 4.18. On their own k-mesh, these sums have 0.46 states per eV and atom at the Fermi level.", "The resistivity times λ is 19.3 × 10⁻¹⁶ Ω m² in the ab plane and 12.9 along c, with a harmonic mean of 16.6."]}, "run_times": {"this_property": ["r²SCAN single point with band energies, 2 runs (6 atoms, 441 k-points): 10 s (bands at 152 k-points) and 11 s (bands at 72 k-points) on 4 vCPUs (AMD EPYC).", "r²SCAN single point with band energies, 3 runs (6 atoms, 441 k-points): from 10 s (bands at 363 k-points) to 12 s (bands at 320 k-points) on 16 vCPUs (AMD EPYC), summing to 33 s.", "BoltzTraP2, band interpolation and Boltzmann transport, 3 runs (6 atoms, 6 bands): from 5 s (152 irreducible k-points) to 9 s (363 irreducible k-points) on 4 vCPUs (AMD EPYC), summing to 21 s.", "Together these used 12 vCPU-minutes."]}}